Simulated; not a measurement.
{"formula": "Ti2NbC", "space_group": "C2/m", "property": "electron–phonon coupling and superconductivity", "method": {"name": "Harmonic phonons and their coupling to the electrons by linear response in r²SCAN, without spin–orbit coupling, and then the isotropic Eliashberg equations, with an assumed μ* of 0.13, the conventional value (arXiv:cond-mat/9604124), which we take at the phonons' root mean square energy", "program": "dft", "known_error": "In our tests on 39 superconductors it gave 0.3 to 5.5 times the measured transition temperature, and typically 1.3 times, on 20 its λ was typically 1.5 times the value inferred from experiment, and a few metals that hardly superconduct, or don't, got transitions of up to 12 K."}, "notes": ["The mesh of phonons stands for a supercell 12 Å wide. The electrons' smearing of 0.4 eV, with which the phonons were calculated, can hide a weak charge-density wave. For the sums over the Fermi surface, the phonons and their coupling were interpolated onto a much denser mesh.", "With an eighth of the points on the mesh for the Fermi surface, λ comes out within 1%, and the transition within 0.1 K. The full mesh's density of states is within 3% of the converged one. The phonons' own mesh wasn't refined. At q = (0, 0, 0.5), q = (0.5, 0.5, 0), q = (0.5, 0.5, −0.5) and q = (1, 0, −1) in the reciprocal axes of the cell that is given, where a distortion would double the primitive cell, the phonons are merely interpolated, so an instability there could be missed.", "Spin fluctuations are left out, and if they are strong here they would lower the transition, or remove it.", "Our own script gets the gap at 0 K, which is Δ and not 2Δ, from the isotropic transition by Mitrović's fit, the coherence length from that gap, and the penetration depth from λ and the plasma energy, as means over directions for a crystal without defects."], "values": {"electron_phonon_coupling_lambda": 0.66, "lambda_by_the_element_that_moves": {"Ti": 0.19, "Nb": 0.43, "C": 0.04}, "three_lowest_branches_share_of_lambda_percent": 70, "most_strongly_coupled_share_of_the_zone_that_gives_half_of_lambda_percent": 37, "superconducting_temperature_K": 3.7, "superconducting_temperature_at_other_mu_star_K": {"0.10": 5.2, "0.16": 2.6}, "superconducting_temperature_anisotropic_K": 4.6, "superconducting_temperature_by_mcmillans_formula_K": 4.3, "superconducting_temperature_by_allen_and_dynes_formula_K": 4.4, "superconducting_gap_meV": 0.58, "gap_spread_percent": 88, "london_penetration_depth_nm": 60, "coherence_length_nm": 77, "sommerfeld_coefficient_with_phonon_enhancement_mJ_per_K2_per_mol_of_formula_units": 12, "states_of_both_spins_at_fermi_level_per_eV_per_atom": 0.79, "plasma_energy_eV": 4.2, "root_mean_square_fermi_speed_1e6_m_per_s": 0.35, "coupling_weighted_logarithmic_mean_phonon_energy_meV": 16, "coupling_weighted_root_mean_square_phonon_energy_meV": 25, "lambda_times_mean_square_phonon_energy_meV2": 410, "phonon_energy_below_which_half_of_lambda_lies_meV": 15, "highest_phonon_energy_meV": 88}, "structure": {"cell": {"a": 5.129, "b": 3.058, "c": 7.514, "beta": 104.07}, "sites": [["Ti", "4i", 0.3917, 0, 0.663], ["Nb", "2a", 0, 0, 0], ["C", "2c", 0, 0, 0.5]], "relaxed_in": "r²SCAN", "starting_structure": "a calculated one from the Alexandria database"}, "ground_state": {"method": "r²SCAN", "program": "dft", "energy_above_hull_meV_per_atom": 80, "magnetic_order": "none"}, "notes_on_the_results": {"notes": ["The anisotropic transition temperature is from equations that let the gap vary over the Fermi surface, and follow the density of states away from the Fermi level. At a quarter of that temperature, the middle 90% of the states at the Fermi level have gaps of 0.44 to 0.99 meV, a spread of 88% of their mean."]}, "run_times": {"this_property": ["r²SCAN single point (4 atoms, 160 k-points): 3 s on 4 vCPUs (Intel Xeon 6975P-C).", "r²SCAN relaxation (4 atoms, 672 k-points, 4 steps): 3 s on one H100 GPU.", "r²SCAN relaxation (4 atoms, 3,872 k-points, 5 steps): 12 s on 16 vCPUs (AMD EPYC).", "r²SCAN DFPT electron–phonon coupling with its ground state, Boltzmann resistivity and Eliashberg equations (4 atoms, 810 k-points, 30-point q-mesh, 15,360-point fine k- and q-mesh): 32 min on 60 vCPUs (AMD EPYC).", "Together these used 32 vCPU-hours and 3 s of an H100."]}}